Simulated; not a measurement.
{"fragment": "SiH3SiH2", "formula": "Si2H5", "covered_by": "O*, 16 in the cell, or 12.9 a nm²", "face": "tetragonal WSi₂(112)", "about": "Part of a network of reactions for the thermal atomic layer deposition of WSi2 on itself. The slab was cut from the crystal at rev-vdW-DF2's lattice (a = 3.226, c = 7.858 Å), and is 8.4 Å thick, with its lowest 57% of atoms held and Si outermost. In rev-vdW-DF2 it had the lowest surface energy of 19 endings of 9 low-index faces that aren't polar, each in its smallest cell, at chemical potentials midway between those of the film's equilibria with its two neighbouring solids. In rev-vdW-DF2's tests of this slab with Cl, CO and an adatom, a finer k-mesh than the energies' moved an energy of adsorption by up to 0.005 eV (0.3%), a wider cell (where the site was the same) by 0.04 eV (2.4%), and more held layers by 0.09 eV (5.5%), where the percentages are of those energies' mean size. Its outer atoms shift off their symmetric places, in patterns that lie within 0.02 eV a cell of one another. The film is taken to be this form of the crystal, though it may grow in another, or be amorphous.", "method": "Plane-wave PAW DFT in our DFT code. rev-vdW-DF2 made the structures and vibrations, from starts that learned potentials proposed, and r²SCAN+rVV10, optB88-vdW and RPBE are single points on those structures. optB88-vdW is close kin to rev-vdW-DF2, so their agreement shows little. RPBE has no dispersion, so it binds large fragments too weakly, to the slab and to each other. A star marks what is adsorbed. Energies are electronic, with no zero-point energy unless they say so. PET-MAD ran with D3 dispersion. The slab is W24Si60, with its lowest 48 atoms held, in a cell of 1.24 nm² by 27.5 Å, with a dipole correction. Its k-mesh is 2×2 shifted for structures and 3×3 for energies, which are extrapolated from a Gaussian smearing of 0.2 eV. Each energy had a search for lower electronic states. rev-vdW-DF2's also tested for a magnet, and the other methods have spin only where it found one. In a bond or a structure the slab's atoms are marked (s) and the layer's (l), and z is from the slab's highest atom under the layer alone. Atoms count as bonded within 1.22 times the sum of their covalent radii plus 0.1 Å, and hollows of different stacking aren't told apart. Wavenumbers are with the slab held still, so by the reduced mass the stretch of a bond to one of its atoms is too low, by up to about half where that atom is much the lighter. The layer is held still too, so the stretch of a heavy atom's bond to one of its light atoms can be several times too low. The layer's copies are spectators, and whatever the equation names is added to them. Every structure has that same count, which stay whole on the slab but are arranged anew, and its energy is taken against the layer alone, as its own search arranged it, which needn't be the lowest way. What is added can squeeze the spectators into the rest of a small cell, which can cost more than on a wide face at this coverage. Only a metal atom that is added, bare or in a complex, may bond to spectators, and not if one of its ligands is their like. Any other bond to one counts as another species, and so as another step. Whether such a layer would form, or last at a process's temperature, isn't tested here.", "the_layer_alone_in_rev-vdW-DF2": {"copies_by_their_bonds": {"O to 2 Si": 12, "O to 2 Si and 1 W": 3, "O to 1 Si and 1 W": 1}, "copies_under_a_slab_atom": 3, "it_rebuilds_the_face": "It moves atoms of the slab by up to about 1.7 Å."}, "known_errors": ["Against 9 binding energies of H, O and small molecules on Ru, Rh and Ir, derived from measurements, the mean absolute error was 0.33 eV (29% of the mean size) in rev-vdW-DF2, 0.49 (43%) in r²SCAN+rVV10, 0.33 (29%) in optB88-vdW and 0.29 (25%) in RPBE. In rev-vdW-DF2, all of them were too strong. RPBE's error is mostly that of NH₃ and two alkanes, which it binds too weakly or not at all. In rev-vdW-DF2, 7 differences between them of over 0.2 eV (0.61 on average) were 25% off, and 100% had the right sign. So rev-vdW-DF2 missed our pass mark (0.2 eV and 25%, with differences under 50% off and 85% right in sign). Trends between faces are barely tested. No measured case had a halogen, a precursor or a large ligand, or was on Mo or a compound.", "That check is of clean faces. Among spectators only two values were checked, water's binding among O on Ru and CO's barrier to burning among O on Rh (with 0.44 of a layer, against the measured 0.5), and the mean absolute error was 0.18 eV (20% of the mean size) in rev-vdW-DF2, 0.33 (37%) in r²SCAN+rVV10, 0.18 (21%) in optB88-vdW and 0.27 (30%) in RPBE. These are too few for a pass.", "A lower arrangement may exist. A fragment that is no step's reactant has seldom had such a start.", "Of 161 random states and tops on covered faces, a search twice as long from another seed found one lower by over 0.1 eV for 29 (18%), by 1.12 eV at most, and only a higher one for 25. It found one for 1 of the 2 that had none.", "In 14 random cases with no spin in the narrower cells, VASP's r²SCAN+rVV10 gave the saddles' heights over their two ends within 0.008 eV of this program's on average (1.0% of their mean size), and 0.04 eV at worst."], "search": "The learned potential PET-MAD relaxed 124 starts, and then 64 changes to the lowest. Some were set aside, as it bonded to a spectator (29 starts); one of the slab's atoms left its site (8 starts); it broke up (4 starts); two spectators came within bonding distance (1 start). Another learned potential relaxed the lowest again. DFT relaxed 4 of the proposed structures.", "reaction": "2 SiH4(g) → SiH3SiH2* + 1.5 H2(g)", "its_energy_eV": {"covered": {"rev-vdW-DF2": -0.27, "r²SCAN+rVV10": -0.23, "optB88-vdW": -0.43, "RPBE": 0.57, "range": "1.00 eV, 267% of their mean size (0.20 eV without RPBE)", "signs": "differ, but only by RPBE's"}, "clean": {"rev-vdW-DF2": -0.96, "r²SCAN+rVV10": -1.01, "optB88-vdW": -0.98, "RPBE": -0.41}}, "rise_from_the_clean_face_eV": {"rev-vdW-DF2": 0.69, "r²SCAN+rVV10": 0.78, "optB88-vdW": 0.55, "RPBE": 0.98, "range": "0.43 eV, 57% of their mean size (0.23 eV without RPBE)", "signs": "agree"}, "in_rev-vdW-DF2": {"bonded": "Si to 1 Si", "bonded_on_the_clean_face": "Si to 1 Si", "bonds_to_the_slab_Å": {"Si1–Si(s)": [2.42]}, "own_bonds_Å": {"Si1–H2": 1.58, "Si1–H3": 1.5, "Si1–Si4": 2.36, "Si4–H5": 1.49, "Si4–H6": 1.49, "Si4–H7": 1.49}, "bader_charge_e": -0.01, "bader_charges_e": {"Si1": 1.03, "H2": -0.62, "H3": -0.61, "Si4": 2.1, "H5": -0.64, "H6": -0.63, "H7": -0.63}, "work_function_eV": {"the_layer_alone": 5.9, "with_it": 5.58}, "wavenumbers_cm-1": "45 79 133 181 220 245 434 475 497 512 668 696 840 903 925 958 1608 2129 2150 2165 2189", "to_the_nearest_spectators_Å": ["H2–O(l) 2.75", "Si1–O(l) 3.12", "Si4–O(l) 3.12"], "structure_Å": "Si1 0.00 0.00 1.94; H2 1.41 -0.27 1.26; H3 -0.18 -1.24 2.76; Si4 0.40 1.86 3.33; H5 0.61 1.31 4.70; H6 1.65 2.56 2.89; H7 -0.76 2.79 3.35; Si(s) -1.55 0.01 0.09; O(l) 3.96 0.53 0.64; O(l) 0.68 -2.73 0.58; O(l) 0.13 3.49 0.68"}, "notes_on_the_results": {"doubts": ["SiH3SiH2*, with the layer, moves an atom of the slab by about 1.7 Å, so it doesn't simply lie on the face as that was cut."]}, "run_times": ["a search for a fragment's layers with the learned potential PET-MAD (113 atoms): 4,256 s on 16 vCPUs (AMD EPYC).", "anneals by molecular dynamics, and relaxations with a learned potential, and not DFT (100 atoms): 118 s on one shared H100.", "relaxations with a learned potential, and not DFT, 2 runs (100 to 107 atoms): 1 to 2 s each on one shared H100.", "rev-vdW-DF2 relaxation of a slab in our DFT code, 7 runs (100 to 107 atoms): 112 to 513 s each on 16 vCPUs (AMD EPYC, Intel Xeon).", "rev-vdW-DF2 single point on a slab in our DFT code, with a search for lower electronic states, 4 runs (100 to 107 atoms): 39 to 496 s each on 16 vCPUs (AMD EPYC, Intel Xeon).", "a search for a fragment's poses with the learned potential PET-MAD (91 atoms): 154 s on 16 vCPUs (AMD EPYC).", "a search for a fragment's poses among spectators with the learned potential PET-MAD (107 atoms): 1,428 s on 16 vCPUs (Intel Xeon).", "r²SCAN+rVV10 single point on a slab in our DFT code, with a search for lower electronic states, 2 runs (100 to 107 atoms): 160 to 342 s each on 16 vCPUs (AMD EPYC, Intel Xeon).", "optB88-vdW single point on a slab in our DFT code, with a search for lower electronic states, 2 runs (100 to 107 atoms): 45 to 50 s each on 16 vCPUs (AMD EPYC).", "RPBE single point on a slab in our DFT code, with a search for lower electronic states, 2 runs (100 to 107 atoms): 75 to 95 s each on 16 vCPUs (Intel Xeon).", "rev-vdW-DF2 force constants of an adsorbate by finite differences in our DFT code, 2 runs (107 atoms): 385 to 460 s each on 16 vCPUs (Intel Xeon)."]}